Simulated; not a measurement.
{"material": "amorphous SiO₂/largely crystalline HfO₂ with an oxide layer of 75% Ag and 25% C", "family": "dipole layers between amorphous silica and largely crystalline hafnia", "design": {"dopant": "C", "codopant": "Ag", "share": 75}, "added_cations_1e14_per_cm2": {"Ag": 5.44, "C": 1.81}, "method": "Learned potentials made this structure. NEP89 quenched the two films, and PET-MAD relaxed them, and then, with every mass set to 25 u, melted the middle of the stack at 5000 K, held it at 3200 K for 4.5 ps, cooled it to 1400 K in 9 ps and then to 100 K, and relaxed it. r²SCAN at 500 eV (PAW, Γ point, dipole correction) then relaxed it for up to 12 steps, towards 0.12 eV/Å. Atoms tagged 0 stayed where the potentials put them, and those tagged 2 moved as one body. The undoped stacks' and crystalline oxides' values were calculated beforehand in the DFT code, with the same PAW files. A threshold shift is the vacuum step of a blank, which is the same stack with a layer of HfO₂, less this stack's. In trials with C alone, no chain of bonds joined the silica to the hafnia in 12 of 16 cells. The shift of such a cell is that of two separate faces with the oxide between them, and not of a bonded gate stack. About half of the carbon was free CO₂.", "check_against_measurements": "This method missed its check: for six elements, differences between mean shifts were 0.32 V off, where 0.25 was allowed and predicting no change gives 0.44. That supports a large change's direction, and not its size. The other quantities are unchecked. No measured shift was compared for Ag. No measured shift was compared for C.", "limits": "There is no silicon channel, gate metal or fixed charge, and the layer was put at the interface by hand. The potentials have no explicit long-range electrostatics. PET-MAD's energies favour large dipoles more than r²SCAN's do, so it probably exaggerates differences between layers. The slab's free faces can set its gap. The melt's height is fixed by an assumed volume for each oxide, which the added thickness mostly repeats.", "note": "This is one small glass. Its step scatters from glass to glass by 0.6 to 1.2 V, depending on the layer, so only the mean of many is a prediction. A state's shares are as the DFT code divides it among the atoms, and another division would give other shares.", "zero_of_the_shifts": "The blank only adds HfO₂ to HfO₂, which should shift nothing, yet its vacuum step lies 0.26 ± 0.05 V from that of the stack with no layer, for an unknown cause. So the zero of these shifts is unsure by about that much, and those from the blank were mostly more negative than the measured ones.", "threshold_shift_of_all_cells_V": {"mean": -0.906, "standard_error": 0.093, "cells": 125, "mean_from_the_stack_with_no_layer": -0.631}, "r2SCAN": {"vacuum_step_hafnia_less_silica_eV": 0.108, "slab_gap_eV": 1.6, "highest_filled_state_shares": {"Si": 0.0, "O": 0.37, "Hf": 0.03, "Ag": 0.59, "C": 0.0}, "lowest_empty_state_shares": {"Si": 0.03, "O": 0.39, "Hf": 0.03, "Ag": 0.55, "C": 0.01}, "threshold_shift_V": -1.588, "largest_force_left_eV_per_angstrom": 0.384, "dopants": {"Ag": {"effective_coordination_number": 3.25, "oxygen_bond_angstrom": 2.309, "share_of_its_oxygens_on_Si": 0.41, "share_of_its_oxygens_on_Hf": 0.65}, "C": {"effective_coordination_number": 2.44, "oxygen_bond_angstrom": 1.223, "share_of_its_oxygens_on_Si": 0.2, "share_of_its_oxygens_on_Hf": 0.4}}, "Si_O_Si_bridges": 45, "oxygens_on_one_Si": 6, "O_O_bonds": 0}, "structure_from_the_learned_potentials": {"cell_angstrom": [10.5, 10.5, 29.0], "elements": "Si O Si O O O O O O Si O O Si O O O Si O O O Si O O O Si O O O O O Si O Si Si Si Si Si Si O O O O O Si Si O O O Si O O Si O Si Si O O Si O Si O O O O Si O O O O O Si O O Hf O O O O O O O O Hf Hf O Hf O O Hf O O O O O O O O O Hf Hf Hf Hf Hf Hf Hf O Hf O O O O O Hf Hf Hf Hf O O O Hf O O O Hf O O O Hf O O O O O Hf Hf O O O O Hf O Hf O O Ag O O C Ag C O O O O Ag O Ag Ag Ag", "tags": "001010011000010001111111000001010000111000110110110101100110010001101110211221221112112121212112221212111221111211212211222211222212122112121221111111111111111", "positions_angstrom": [[4.132, 8.754, 5.965], [2.688, 8.373, 5.264], [8.461, 8.53, 14.35], [7.721, 10.191, 6.327], [8.126, 8.288, 12.737], [3.812, 10.216, 6.573], [1.936, 1.716, 6.084], [3.486, 3.043, 10.109], [4.393, 8.993, 12.246], [5.612, 3.394, 6.677], [0.353, 2.418, 8.174], [10.269, 0.332, 6.68], [8.254, 7.881, 8.501], [9.238, 3.015, 10.326], [8.756, 3.938, 7.936], [3.432, 5.638, 8.384], [9.342, 2.672, 8.767], [1.34, 1.097, 10.348], [2.132, 7.438, 12.23], [5.94, 2.327, 10.611], [3.703, 7.641, 11.694], [5.424, 4.905, 10.337], [7.773, 2.237, 12.49], [1.294, 6.422, 9.99], [0.407, 1.832, 6.635], [3.043, 1.366, 8.353], [9.001, 9.326, 8.484], [4.945, 4.82, 6.254], [0.233, 7.231, 5.585], [1.146, 10.455, 12.804], [9.237, 6.753, 6.024], [3.522, 7.683, 10.049], [8.638, 3.799, 6.309], [2.546, 6.866, 9.008], [3.883, 5.871, 6.829], [1.753, 7.31, 6.111], [0.816, 7.441, 11.228], [6.184, 2.368, 12.222], [3.637, 0.619, 11.123], [9.83, 2.774, 5.808], [2.514, 5.866, 5.933], [5.71, 3.415, 8.282], [10.33, 3.0, 12.631], [0.55, 0.014, 11.339], [7.04, 8.724, 6.107], [5.719, 3.886, 12.705], [7.484, 9.536, 15.091], [8.46, 1.379, 8.289], [5.092, 3.432, 9.774], [9.551, 0.651, 11.405], [4.424, 7.41, 6.853], [8.331, 7.129, 11.631], [5.634, 8.903, 5.303], [5.783, 5.308, 11.868], [9.217, 2.208, 11.763], [9.16, 6.843, 7.646], [8.917, 5.226, 5.596], [2.88, 1.482, 9.973], [8.044, 7.486, 10.057], [3.354, 1.25, 6.785], [6.888, 8.104, 7.629], [9.944, 6.737, 11.748], [7.098, 3.296, 6.012], [4.581, 2.198, 6.273], [8.854, 0.055, 7.439], [3.33, 0.031, 14.03], [5.396, 1.116, 12.904], [1.863, 7.658, 7.73], [7.29, 5.917, 11.985], [4.632, 6.409, 12.233], [4.135, 0.079, 12.604], [8.114, 7.74, 5.361], [9.169, 1.545, 23.682], [6.681, 1.592, 18.5], [8.029, 4.883, 20.036], [6.36, 1.543, 23.732], [9.17, 5.048, 23.68], [8.177, 8.538, 20.146], [1.43, 3.294, 21.921], [3.926, 8.544, 23.683], [5.308, 1.552, 19.989], [0.036, 1.377, 19.386], [1.708, 8.332, 18.065], [10.464, 10.292, 23.309], [8.134, 3.191, 18.067], [4.205, 3.333, 19.561], [3.92, 1.55, 23.678], [8.314, 6.921, 14.979], [7.798, 1.545, 22.209], [5.23, 0.341, 17.799], [3.961, 6.793, 21.724], [0.979, 1.011, 16.099], [9.176, 8.546, 23.683], [3.438, 4.749, 14.483], [6.267, 6.848, 15.968], [3.917, 5.048, 23.684], [6.359, 5.043, 23.734], [3.955, 3.301, 21.723], [6.989, 4.927, 18.262], [5.214, 6.794, 23.309], [1.324, 9.942, 14.789], [2.549, 5.046, 22.207], [9.475, 3.265, 19.596], [9.395, 6.903, 19.5], [4.208, 6.957, 19.668], [6.68, 3.295, 21.92], [10.467, 6.794, 23.305], [2.775, 1.649, 19.967], [8.066, 0.129, 17.989], [8.043, 1.589, 20.124], [1.87, 8.626, 16.104], [9.206, 3.293, 21.726], [1.55, 5.051, 18.495], [1.606, 1.678, 18.17], [7.797, 5.045, 22.209], [4.11, 10.332, 19.494], [9.209, 10.293, 21.725], [1.111, 5.045, 23.73], [10.02, 8.997, 14.537], [9.164, 10.246, 19.603], [1.11, 1.543, 23.736], [6.366, 8.546, 23.735], [6.684, 10.294, 21.917], [5.21, 3.295, 23.307], [5.622, 3.274, 18.047], [2.503, 10.321, 18.155], [6.685, 6.796, 21.922], [5.217, 10.293, 23.307], [1.434, 10.295, 21.921], [3.96, 10.291, 21.726], [10.497, 8.841, 19.082], [9.21, 6.796, 21.723], [2.843, 3.341, 18.035], [2.553, 8.546, 22.209], [2.546, 1.545, 22.21], [8.013, 6.661, 18.168], [2.822, 4.987, 20.097], [1.436, 6.796, 21.915], [0.06, 5.028, 19.878], [10.46, 3.293, 23.309], [0.409, 6.676, 18.024], [7.802, 8.545, 22.21], [1.117, 8.543, 23.732], [2.735, 8.521, 20.038], [6.606, 8.748, 17.309], [0.346, 3.426, 17.911], [5.348, 5.31, 19.422], [2.603, 4.955, 15.243], [8.954, 0.53, 15.954], [7.348, 6.32, 15.671], [7.593, 5.095, 16.056], [0.544, 8.972, 10.736], [1.724, 5.147, 15.987], [5.211, 8.593, 19.315], [4.63, 0.014, 15.792], [2.974, 6.691, 18.099], [1.224, 4.076, 11.166], [9.582, 4.127, 16.182], [0.295, 2.212, 14.495]]}, "structure_after_r2SCAN": {"cell_angstrom": [10.5, 10.5, 29.0], "elements": "Si O Si O O O O O O Si O O Si O O O Si O O O Si O O O Si O O O O O Si O Si Si Si Si Si Si O O O O O Si Si O O O Si O O Si O Si Si O O Si O Si O O O O Si O O O O O Si O O Hf O O O O O O O O Hf Hf O Hf O O Hf O O O O O O O O O Hf Hf Hf Hf Hf Hf Hf O Hf O O O O O Hf Hf Hf Hf O O O Hf O O O Hf O O O Hf O O O O O Hf Hf O O O O Hf O Hf O O Ag O O C Ag C O O O O Ag O Ag Ag Ag", "tags": "001010011000010001111111000001010000111000110110110101100110010001101110211221221112112121212112221212111221111211212211222211222212122112121221111111111111111", "positions_angstrom": [[4.132, 8.754, 5.965], [2.688, 8.373, 5.264], [8.637, 8.717, 14.13], [7.721, 10.191, 6.327], [8.208, 8.492, 12.534], [3.812, 10.216, 6.573], [1.936, 1.716, 6.084], [3.613, 3.066, 10.101], [4.542, 9.005, 12.105], [5.612, 3.394, 6.677], [0.353, 2.418, 8.174], [10.269, 0.332, 6.68], [8.254, 7.881, 8.501], [9.217, 3.035, 10.314], [8.756, 3.938, 7.936], [3.432, 5.638, 8.384], [9.342, 2.672, 8.767], [1.405, 1.207, 10.304], [2.197, 7.534, 12.192], [6.114, 2.391, 10.584], [3.773, 7.669, 11.648], [5.544, 4.951, 10.319], [7.886, 2.276, 12.539], [1.288, 6.481, 9.994], [0.407, 1.832, 6.635], [3.043, 1.366, 8.353], [9.001, 9.326, 8.484], [4.945, 4.82, 6.254], [0.233, 7.231, 5.585], [1.38, 10.563, 12.657], [9.237, 6.753, 6.024], [3.551, 7.68, 10.007], [8.638, 3.799, 6.309], [2.546, 6.866, 9.008], [3.883, 5.871, 6.829], [1.753, 7.31, 6.111], [0.863, 7.552, 11.227], [6.311, 2.408, 12.198], [3.742, 0.632, 11.034], [9.83, 2.774, 5.808], [2.514, 5.866, 5.933], [5.71, 3.415, 8.282], [10.424, 3.096, 12.539], [0.654, 0.1, 11.27], [7.04, 8.724, 6.107], [5.827, 3.917, 12.665], [7.643, 9.728, 14.839], [8.46, 1.379, 8.289], [5.192, 3.466, 9.794], [9.648, 0.703, 11.406], [4.424, 7.41, 6.853], [8.374, 7.2, 11.605], [5.634, 8.903, 5.303], [5.856, 5.352, 11.863], [9.297, 2.249, 11.759], [9.16, 6.843, 7.646], [8.917, 5.226, 5.596], [2.956, 1.549, 9.962], [8.058, 7.439, 10.025], [3.354, 1.25, 6.785], [6.888, 8.104, 7.629], [9.996, 6.825, 11.742], [7.098, 3.296, 6.012], [4.581, 2.198, 6.273], [8.854, 0.055, 7.439], [3.524, 0.018, 13.924], [5.533, 1.125, 12.8], [1.863, 7.658, 7.73], [7.338, 6.013, 12.034], [4.652, 6.408, 12.202], [4.274, 0.09, 12.496], [8.114, 7.74, 5.361], [9.488, 1.65, 23.264], [6.966, 1.681, 18.096], [8.326, 4.968, 19.61], [6.678, 1.648, 23.314], [9.488, 5.152, 23.262], [8.478, 8.645, 19.715], [1.748, 3.399, 21.503], [4.244, 8.648, 23.265], [5.618, 1.665, 19.594], [0.346, 1.487, 19.012], [2.015, 8.414, 17.72], [10.783, 10.397, 22.891], [8.438, 3.29, 17.626], [4.517, 3.442, 19.151], [4.239, 1.655, 23.26], [8.559, 7.101, 14.694], [8.116, 1.65, 21.791], [5.537, 0.42, 17.422], [4.28, 6.898, 21.305], [1.276, 1.097, 15.852], [9.494, 8.651, 23.265], [4.094, 4.586, 14.653], [6.463, 6.978, 15.543], [4.236, 5.152, 23.266], [6.678, 5.148, 23.316], [4.273, 3.406, 21.305], [7.282, 5.006, 17.85], [5.533, 6.899, 22.891], [1.564, 10.018, 14.609], [2.867, 5.15, 21.789], [9.766, 3.364, 19.183], [9.699, 7.007, 19.094], [4.509, 7.039, 19.267], [6.999, 3.399, 21.502], [10.785, 6.899, 22.887], [3.098, 1.754, 19.567], [8.412, 0.267, 17.566], [8.348, 1.7, 19.706], [2.127, 8.601, 15.757], [9.525, 3.398, 21.308], [1.841, 5.152, 18.114], [1.923, 1.779, 17.814], [8.115, 5.15, 21.791], [4.424, 10.438, 19.085], [9.528, 10.398, 21.307], [1.429, 5.15, 23.312], [10.185, 9.182, 14.283], [9.485, 10.363, 19.197], [1.428, 1.648, 23.318], [6.685, 8.651, 23.317], [7.002, 10.398, 21.499], [5.528, 3.4, 22.889], [5.923, 3.364, 17.631], [2.806, 10.413, 17.763], [7.004, 6.9, 21.504], [5.536, 10.398, 22.889], [1.752, 10.4, 21.503], [4.278, 10.396, 21.308], [10.798, 8.939, 18.699], [9.528, 6.901, 21.305], [3.152, 3.447, 17.629], [2.871, 8.65, 21.791], [2.864, 1.65, 21.792], [8.33, 6.735, 17.744], [3.145, 5.092, 19.688], [1.754, 6.901, 21.497], [0.358, 5.126, 19.487], [10.779, 3.398, 22.891], [0.707, 6.775, 17.642], [8.12, 8.65, 21.792], [1.435, 8.648, 23.314], [3.046, 8.611, 19.629], [7.08, 8.736, 17.215], [0.643, 3.531, 17.512], [5.658, 5.403, 19.002], [3.114, 4.903, 15.166], [9.054, 0.906, 15.503], [7.555, 6.46, 15.289], [7.803, 5.221, 15.628], [0.603, 9.054, 10.672], [2.079, 5.215, 15.63], [5.518, 8.681, 18.971], [5.362, -0.425, 15.348], [3.277, 6.776, 17.703], [0.814, 4.508, 11.113], [9.831, 4.309, 15.816], [0.606, 2.34, 14.321]]}, "run_times": ["melt and quench of 2 cells with the learned potential PET-MAD, 64 runs (159 atoms): 2,135 to 7,452 s each on 4 vCPUs (AMD EPYC, Intel Xeon).", "r²SCAN relaxation, 126 runs (159 atoms): 114 to 886 s each on 16 vCPUs (AMD EPYC, Intel Xeon).", "HSE06 single point, 4 runs (159 atoms): 567 to 666 s each on 16 vCPUs (AMD EPYC, Intel Xeon)."]}